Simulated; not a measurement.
{"formula": "HfN", "space_group": "Fm-3m", "property": "the elastic constants, and the bulk, shear and Young's moduli", "method": {"name": "small strains, starting from the crystal as relaxed in OFR2", "program": "VASP 6.6.1", "run_in": "OFR2", "as_run": ["VASP strained the relaxed crystal, in OFR2."], "in_general": "The cell is strained slightly along each independent direction, its atoms are relaxed, and the elastic constants are read from the stresses, in the ground state's own method and magnetic order. The moduli are Hill's means for a dense polycrystal at 0 K. They say how a perfect crystal gives at first, and nothing of when it yields or breaks. Our DFT code, VASP or ABINIT gives the forces and stresses, and our own scripts fit the constants to them. Outside our DFT code they also relax the atoms, and they correct VASP's stress for its cutoff."}, "notes": ["VASP strained the relaxed crystal, in OFR2."], "structure": {"cell": {"a": 4.514}, "sites": [["Hf", "4a", 0, 0, 0], ["N", "4b", 0.5, 0.5, 0.5]], "relaxed_in": "OFR2", "starting_structure": "a measured one from the Crystallography Open Database"}, "values": {"bulk_modulus_in_GPa": 291, "shear_modulus_in_GPa": 160, "Young's_modulus_in_GPa": 407}, "notes_on_the_results": {"notes": ["Elastic constants in GPa (atoms relaxed under strains of about 2%): C₁₁ = 628, C₁₂ = 123, C₄₄ = 117.", "A polycrystal, by Hill's mean: bulk modulus 291 GPa, shear modulus 160 GPa, Young's modulus 407 GPa, Poisson's ratio 0.27."]}, "run_times": {"this_calculation": ["The learned potential PET-OMat, finite-difference Hessian to precondition DFT's relaxation, 2 runs (2 atoms): 1 s each on 4 vCPUs (AMD EPYC).", "VASP, OFR2 relaxation in a fixed cell for the elastic constants, 2 runs (2 atoms, 26×26×26 k-mesh, 1 step): 2.1 to 2.8 min each on 16 vCPUs.", "Together these used 78 vCPU-minutes."]}}